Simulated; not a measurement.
{"formula": "C24H16Cl4Cu2FeN8", "space_group": "P-1", "property": "band gap under pressure", "method": {"name": "r²SCAN+rVV10, from cells of slightly less and more volume with the shape and atoms relaxed, at 0 K", "program": "dft", "known_error": "In our tests of r²SCAN on nine mostly stiff crystals without moments, the gap's dE/d ln V was on average 1.0 eV from the measured one and its dE/dP 7 meV per GPa, though a soft crystal's error per GPa can be many times that."}, "notes": ["Its molecules, chains or layers are only weakly bound to one another, so the modulus, and any slope per GPa, is rough.", "The remaining notes are on the crystal's structure and ground state.", "r²SCAN+rVV10 puts Cu's and Ag's filled d levels too high, so such a compound's gap is typically 0.6 to 1.1 eV too narrow, and can close."], "caution": "Some of these results are doubtful; see the notes after them.", "structure": {"cell": {"a": 7.585, "b": 8.183, "c": 10.012, "alpha": 92.59, "beta": 90.1, "gamma": 87.82}, "sites": [["Cu", "2i", 0.4836, 0.2939, 0.8181], ["Fe", "1a", 0, 0, 0], ["C", "2i", 0.023, 0.4548, 0.2158], ["C", "2i", 0.0052, 0.6696, 0.8792], ["C", "2i", 0.0555, 0.1313, 0.2723], ["C", "2i", 0.0744, 0.4152, 0.3437], ["C", "2i", 0.0881, 0.2507, 0.3713], ["C", "2i", 0.2754, 0.1882, 0.853], ["C", "2i", 0.3029, 0.8036, 0.1268], ["C", "2i", 0.407, 0.7305, 0.6123], ["C", "2i", 0.4101, 0.5692, 0.6492], ["C", "2i", 0.466, 0.3566, 0.1479], ["C", "2i", 0.4641, 0.8532, 0.7002], ["C", "2i", 0.4728, 0.1925, 0.1764], ["N", "2i", 0.0136, 0.1709, 0.1472], ["N", "2i", 0.1651, 0.1152, 0.902], ["N", "2i", 0.1866, 0.878, 0.079], ["N", "2i", 0.4749, 0.5258, 0.7676], ["H", "2i", -0.0062, 0.4182, 0.8095], ["H", "2i", 0.0433, 0.6443, 0.9803], ["H", "2i", 0.067, 0.0025, 0.2917], ["H", "2i", 0.1038, 0.5095, 0.4187], ["H", "2i", 0.3607, 0.4726, 0.5834], ["H", "2i", 0.4101, 0.3966, 0.0544], ["H", "2i", 0.4265, 0.1021, 0.1036], ["H", "2i", 0.46, 0.9799, 0.6732], ["Cl", "2i", 0.1516, 0.1938, 0.5294], ["Cl", "2i", 0.3339, 0.7747, 0.4533]], "relaxed_in": "r²SCAN+rVV10", "starting_structure": "a measured one from the Crystallography Open Database"}, "values": {"gap_slope_with_pressure_meV_per_GPa": -11.0, "gap_slope_with_log_volume_eV": 0.19, "least_direct_gap_slope_with_log_volume_eV": -0.11, "hydrostatic_bulk_modulus_GPa": 17.0}, "ground_state": {"method": "r²SCAN+rVV10", "program": "dft", "energy_above_hull_meV_per_atom": 336, "band_gap_eV": 1.77, "magnetic_order": "none"}, "notes_on_the_results": {"notes": ["With 2% less and more volume (steps of 0.02 in ln V), and the shape and atoms relaxed, the pressure changes by +0.37 and −0.31 GPa, which is a bulk modulus of 17.0 GPa. Each 1% of volume changes a by 0.43%, b by 0.15% and c by 0.39%, and the angles too.", "The r²SCAN+rVV10 gap changes by −5 meV when squeezed and by +3 meV when stretched, so dE/d ln V is 0.19 eV and dE/dP is −11.0 meV per GPa.", "The least direct gap changes by +2 meV when squeezed and by −2 meV when stretched, so its dE/d ln V is −0.11 eV and its dE/dP is 6.5 meV per GPa.", "A slope of under 1 eV in the volume is within the method's error, so even its sign is unsure.", "The remaining notes are on the crystal's structure and ground state.", "Its volume ends 12% smaller and its cell's a ends 8% shorter than in the measured structure from which it began. The calculation leaves out thermal and zero-point expansion.", "An atom of Fe has a shortest bond of 1.89 Å, against 2.14 in the starting structure. So it may have ended in a lower spin state than the real crystal's, and then the structure, moments and gap aren't the real one's."]}, "run_times": {"this_property": ["r²SCAN+rVV10 relaxation in a fixed cell, 11 runs (55 atoms, 64 k-points): from 39 s (4 steps) to 2.9 min (7 steps) on 16 vCPUs, summing to 17 min.", "r²SCAN+rVV10 single point with band energies, 3 runs (55 atoms): from 14 s (20 k-points, bands at 56 k-points) to 74 s (20 k-points, bands at 57 k-points) on 16 vCPUs, summing to 2.0 min.", "Together these used 4.9 vCPU-hours."]}}